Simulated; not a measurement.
{"formula": "HfTeSe4", "space_group": "C2/m", "property": "band gap under pressure", "method": {"name": "r²SCAN+rVV10, from cells of slightly less and more volume with the shape and atoms relaxed, at 0 K", "program": "dft", "known_error": "In our tests of r²SCAN on nine mostly stiff crystals without moments, the gap's dE/d ln V was on average 1.0 eV from the measured one and its dE/dP 7 meV per GPa, though a soft crystal's error per GPa can be many times that."}, "notes": ["Its molecules, chains or layers are only weakly bound to one another, so the modulus, and any slope per GPa, is rough.", "The slopes leave out spin–orbit coupling, which can change them.", "The remaining notes are on the crystal's structure and ground state.", "Without spin–orbit coupling, a narrow gap in r²SCAN+rVV10 of a compound of Sb, Te, Hg or Tl can be too wide as well as too narrow.", "With spin–orbit coupling a gap in r²SCAN+rVV10 is usually too narrow, so it needn't be nearer the real one than the gap without."], "values": {"gap_slope_with_pressure_meV_per_GPa": -71.4, "gap_slope_with_log_volume_eV": 1.83, "least_direct_gap_slope_with_log_volume_eV": 1.83, "hydrostatic_bulk_modulus_GPa": 25.7}, "structure": {"cell": {"a": 14.006, "b": 3.832, "c": 6.795, "beta": 118.46}, "sites": [["Hf", "2a", 0, 0, 0], ["Te", "2d", 0, 0.5, 0.5], ["Se", "4i", 0.1301, 0, 0.8101], ["Se", "4i", 0.375, 0, 0.7173]], "relaxed_in": "r²SCAN+rVV10", "starting_structure": "a calculated one from the Alexandria database"}, "ground_state": {"method": "r²SCAN+rVV10", "program": "dft", "energy_above_hull_meV_per_atom": 31, "band_gap_eV": 0.77, "band_gap_with_spin_orbit_eV": 0.64, "magnetic_order": "none"}, "notes_on_the_results": {"notes": ["With 2% less and more volume (steps of 0.02 in ln V), and the shape and atoms relaxed, the pressure changes by +0.57 and −0.45 GPa, which is a bulk modulus of 25.7 GPa. Each 1% of volume changes a by 0.61%, b by 0.14% and c by 0.12%, and the angles too.", "The r²SCAN+rVV10 gap changes by −38 meV when squeezed and by +35 meV when stretched, so dE/d ln V is 1.83 eV and dE/dP is −71.4 meV per GPa.", "The gap stays direct, so the least direct gap has nearly the same slope."]}, "run_times": {"this_property": ["r²SCAN+rVV10 relaxation in a fixed cell, 9 runs (6 atoms, 240 k-points): from 7 s (1 step) to 17 s (4 steps) on 16 vCPUs (AMD EPYC), summing to 1.7 min.", "r²SCAN+rVV10 single point with band energies, 3 runs (6 atoms, 135 k-points): from 12 s (bands at 64 k-points) to 15 s (bands at 75 k-points) on 4 vCPUs (AMD EPYC), summing to 40 s.", "Together these used 30 vCPU-minutes."]}}